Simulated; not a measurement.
{"formula": "Pt3Cu3Ga2", "space_group": "Pmmm", "property": "plasma frequency and Fermi velocity", "method": {"name": "r²SCAN", "program": "The DFT code and BoltzTraP2 26.3.1", "known_error": "In our tests on 28 metals, its plasma frequencies missed the measured ones by 13% in the median and were mostly too high, most of all in the magnets Fe and FeSn, at 1.7 and 2.6 times the measured."}, "notes": ["BoltzTraP2 interpolated the bands from 336 irreducible k-points. The sums over the Fermi surface are at 300 K, without spin–orbit coupling. The plasma frequency is Drude's, unscreened. All electrons are taken to have one mean free path λ, which isn't calculated. Correlations that make electrons heavier are left out."], "values": {"plasma_frequency_eV": 4.92, "rms_fermi_velocity_1e5_m_per_s": 7.47, "resistivity_times_mean_free_path_1e-16_ohm_m2": 16.6, "lowest_plasma_frequency_eV": 3.96, "highest_plasma_frequency_eV": 5.48, "resistivity_times_mean_free_path_along_best_axis_1e-16_ohm_m2": 14.8, "resistivity_times_mean_free_path_along_worst_axis_1e-16_ohm_m2": 21.1}, "structure": {"cell": {"a": 3.869, "b": 3.909, "c": 7.19}, "sites": [["Pt", "1a", 0, 0, 0], ["Pt", "1c", 0, 0, 0.5], ["Pt", "1f", 0.5, 0.5, 0], ["Cu", "1h", 0.5, 0.5, 0.5], ["Cu", "2r", 0, 0.5, 0.2559], ["Ga", "2s", 0.5, 0, 0.25]], "relaxed_in": "r²SCAN", "starting_structure": "a calculated one from the Alexandria database"}, "ground_state": {"method": "r²SCAN", "program": "dft", "energy_above_hull_meV_per_atom": 26, "magnetic_order": "none"}, "notes_on_the_results": {"notes": ["The plasma frequency is 5.48 eV along a, 5.18 along c and 3.96 along b, with a root mean square of 4.92. On their own k-mesh, these sums have 0.23 states per eV and atom at the Fermi level.", "The resistivity times λ is 14.8 × 10⁻¹⁶ Ω m² along a, 15.2 along c and 21.1 along b, with a harmonic mean of 16.6."]}, "run_times": {"this_property": ["r²SCAN single point with band energies (8 atoms, 392 k-points, bands at 125 k-points): 23 s on 4 vCPUs (AMD EPYC).", "r²SCAN single point with band energies, 2 runs (8 atoms, 392 k-points): 11 s (bands at 336 k-points) and 13 s (bands at 320 k-points) on 16 vCPUs (AMD EPYC).", "BoltzTraP2, band interpolation and Boltzmann transport, 2 runs (8 atoms, 5 bands): 9 s (125 irreducible k-points) and 9 s (336 irreducible k-points) on 4 vCPUs (AMD EPYC).", "Together these used 9.1 vCPU-minutes."]}}